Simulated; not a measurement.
{"formula": "GdIr2", "space_group": "Fd-3m", "property": "relaxed structure and ground state", "method": {"name": "BLYP", "program": "dft", "in_general": "The crystal is relaxed with density functional theory in a plane-wave PAW code, using BLYP, a GGA functional, with spin. DFT starts from a learned potential's guess (PET-MAD or PET-OMat) where that lies near the starting structure, and from the starting structure too where the guess goes far. A few collinear magnetic orders are tried wherever a moment survives, and the relaxation keeps the starting symmetry unless such an order lowers it. All this is at 0 K, for perfectly ordered crystals, without zero-point energy, spin–orbit coupling, a Hubbard U or long-range dispersion forces."}, "caution": "Some of these results are doubtful; see the notes after them.", "structure": {"origin_choice": 2, "cell": {"a": 7.731}, "sites": [["Gd", "8a", 0.125, 0.125, 0.125], ["Ir", "16d", 0.5, 0.5, 0.5]], "relaxed_in": "BLYP", "starting_structure": "a measured one from the Crystallography Open Database", "before_relaxation": {"space_group": "Fd-3m", "origin_choice": 2, "cell": {"a": 7.55}, "sites": [["Gd", "8a", 0.125, 0.125, 0.125], ["Ir", "16d", 0.5, 0.5, 0.5]]}}, "values": {"volume_Å3_per_atom": 19.25, "density_g_per_cm3": 15.57, "formation_energy_eV_per_atom": -0.887, "band_gap_eV": 0.0, "magnetic_order": "ferromagnetic", "net_spin_moment_μB_per_formula_unit": 7.0, "largest_atomic_spin_moment_μB": 6.95}, "measured": ["Measured at an unlisted temperature: a = 7.550 Å (Compton and Matthias, Acta Crystallographica 12, 651, 1959; COD 2310173). The relaxed volume is 7.4% larger."], "notes_on_the_results": {"notes": ["Relaxed GdIr₂: space group Fd-3m, 6 atoms in the primitive cell, 19.25 Å³ per atom, 15.57 g/cm³", "Neighbours: Gd has 12 Ir at 3.21 Å and 4 Gd at 3.35 Å. Ir has 6 Ir at 2.73 Å and 6 Gd at 3.21 Å [icosahedron].", "Formation energy: −0.887 eV per atom, from hcp Gd (space group P6_3/mmc, antiferromagnetic in BLYP, unlike the real metal) and fcc Ir (space group Fm-3m).", "Magnetism: undecided, since the lowest states are too close to rank with confidence. One has opposed spins and no net moment, and the results here are for another, which is ferromagnetic, with a net moment of 7.00 μB per formula unit (μ₀M = 1.411 T). The moments within atomic spheres, whose radii are about 0.4 of each atom's shortest bond and so grow with it, are Gd 6.95 μB.", "This is the lowest state found from five collinear starts. On the structure relaxed from parallel spins, rougher runs with fewer k-points give the states these energies in meV per Gd, by the share of Gd–Gd pairs that are opposed: parallel, 0; 3/4 at 3.35 Å, +2.6; half at 3.35 Å, +3.6; 1/4 at 3.35 Å, +4.2; all at 3.35 Å, +4.4. With the full k-points, and relaxed only where that promised a gain, the best other state lies 3.2 meV per Gd higher.", "Band gap (BLYP): none, so it is a metal. The density of states at the Fermi level, averaged over about 0.1 eV, is 0.52 per eV per atom. Its spin polarisation is 3%, in favour of the majority spin."]}, "run_times": {"this_calculation": ["BLYP single point, 10 runs (spin-polarised): from 8 s (6 atoms, 5×5×5 k-mesh) to 46 s (12 atoms, 216 k-points, light settings) on 4 vCPUs (AMD EPYC), summing to 3.2 min.", "BLYP single point (12 atoms, 512 k-points, spin-polarised): 25 s on 16 vCPUs (Intel Xeon).", "BLYP relaxation (6 atoms, 7×7×7 k-mesh, spin-polarised, 5 steps): 14 s on 4 vCPUs (AMD EPYC).", "BLYP single point with band energies (6 atoms, 1,024 k-points, bands at 72 k-points, spin-polarised): 19 s on 4 vCPUs (Intel Xeon).", "Together these used 22 vCPU-minutes."]}}